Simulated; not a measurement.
{"formula": "HfNiCuSi2", "space_group": "I-4m2", "property": "surface energy and work function", "of": {"face": "(0 0 1)", "termination": "half a plane of NiCu, with Si at 1.34 Å beneath it as cut"}, "method": {"name": "r²SCAN on a slab", "program": "dft", "known_error": "In our r²SCAN tests, work functions were 0.2 eV too low on average and up to 0.7 (37 faces of 16 crystals), and five elements' mean surface energies within 21% of measurement; compounds' are untested."}, "notes": ["The slab has no spin, so any moment that Ni would take up at the face is left out.", "The surface stress is rough: in our test on one face of a metal, it went from 0.8 to 1.9 N/m with the mesh and the thickness.", "The cut leaves half of one plane on each side, and a face that ends in a whole plane can have very different values.", "The slab is bare and stoichiometric. A learned potential (PET-OMat) chose its cut and starting positions, from which r²SCAN relaxed it. A reconstruction may have been missed, and no other thickness was tried.", "The values leave out spin–orbit coupling."], "values": {"surface_energy_J_per_m2": 2.39, "work_function_eV": 4.02, "tensile_surface_stress_averaged_over_directions_N_per_m": 0.5, "outer_atoms_move_out_from_slab_middle_A": {"Ni": -0.5, "Cu": -0.41}}, "structure": {"cell": {"a": 3.706, "c": 9.927}, "sites": [["Hf", "2a", 0, 0, 0], ["Ni", "2c", 0, 0.5, 0.25], ["Cu", "2d", 0, 0.5, 0.75], ["Si", "4e", 0, 0, 0.3848]], "relaxed_in": "r²SCAN", "starting_structure": "a guess, made by putting other elements into another crystal's structure, and relaxing or resizing it with learned potentials", "slab": {"atoms": 30, "thickness_A": 14.9, "surface_cell": {"a": 5.24, "b": 5.24, "gamma": 90.0}}}, "ground_state": {"method": "r²SCAN", "program": "dft", "energy_above_hull_meV_per_atom": 0, "magnetic_order": "none"}, "notes_on_the_results": {"notes": ["The cut breaks 14.6 Cu–Si (2.29 Å), 14.6 Hf–Cu (3.10 Å), 14.6 Hf–Ni (3.10 Å), 14.6 Ni–Cu (2.62 Å) and 14.6 Ni–Si (2.29 Å) bonds per nm², for the two new faces together.", "Another cut of this face gives 2.32 J/m², as the mean of its two sides.", "Another cut of this face gives 2.02 J/m², as the mean of its two sides."]}, "run_times": {"this_property": ["The learned potential PET-OMat, first guess at the structure, which DFT may not use (5 atoms): 6 s on 4 vCPUs (Intel Xeon).", "The learned potential PET-OMat, screening and relaxations of candidate slabs, 3 runs (at most 112 atoms): from 26 s (1 face) to 2.1 min (12 faces) on 16 vCPUs (Intel Xeon), summing to 3.1 min.", "r²SCAN relaxation in a fixed cell, 6 runs (cell with vacuum): from 26 s (15 atoms, 100 k-points, 4 steps) to 4.1 min (50 atoms, 40 k-points, 5 steps) on 16 vCPUs, summing to 8.2 min.", "r²SCAN single point, 8 runs: from 29 s (15 atoms, 225 k-points, cell with vacuum) to 2.5 min (50 atoms, 90 k-points, cell with vacuum) on 16 vCPUs (AMD EPYC), summing to 8.4 min.", "r²SCAN single point, 3 runs (5 atoms): from 50 s (3,150 k-points) to 1.7 min (3,240 k-points) on 4 vCPUs (AMD EPYC), summing to 3.9 min.", "Together these used 5.5 vCPU-hours.", "These runs were for 6 cuts of its faces together."]}}